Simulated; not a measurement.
{"formula": "RaCoF6", "space_group": "C2/m", "property": "effective masses", "method": {"name": "r²SCAN+U without spin–orbit coupling or phonons, as the bare bands' conductivity masses, averaged over each edge's carriers at 300 K", "program": "The DFT code and BoltzTraP2 26.3.1"}, "notes": ["A carrier's mass is the harmonic mean over directions.", "The distance to the next band is the least at one k-point, among the states within 0.1 eV of the edge.", "The moments are held in their order, which a real crystal may have lost at 300 K. Another order, even of nearly the same energy, can halve or double a heavy mass.", "Values are capped at 50 mₑ. A heavier mass is only rough, and the interpolation's noise can make it far too light.", "These masses can depend strongly on the U, and with the same U two codes differed by a quarter in one of our tests. Real carriers in such a crystal may hop as small polarons, which are left out.", "The remaining notes are on the crystal's structure and ground state.", "Nearly all the compounds of Ra from which the hull is built are copies of like elements' compounds, so a missing competing phase is likelier than usual.", "In our tests on five chlorides and bromides, the gap in r²SCAN with a U was up to 1.5 eV too narrow. We have tested no fluoride, whose gap may be several eV too narrow.", "r²SCAN+U can choose the wrong magnetic order, or give one to a crystal that really has none.", "With a U, an order of the d orbitals can distort a crystal far more than it really does."], "caution": "Some of these results are doubtful; see the notes after them.", "values": {"electron_mass_mₑ": "over 50", "electron_masses_by_direction_mₑ": {"at 2° from a": "over 50", "along b": "over 50", "at 2° from the normal to the ab plane": "over 50"}, "electron_density_of_states_mass_mₑ": 28, "effective_density_of_conduction_states_at_300_K_per_cm3": 3.6e+21, "distance_to_the_next_conduction_band_of_its_spin_eV": 0.41, "hole_mass_mₑ": 11, "hole_masses_by_direction_mₑ": {"along b": 7.2, "at 15° from [10−1]": 10, "at 2° from [101]": 20}, "hole_density_of_states_mass_mₑ": 8.0, "effective_density_of_valence_states_at_300_K_per_cm3": 5.7e+20, "distance_to_the_next_valence_band_of_its_spin_eV": 0.02}, "structure": {"cell": {"a": 6.458, "b": 7.472, "c": 4.878, "beta": 102.74}, "sites": [["Ra", "2a", 0, 0, 0], ["Co", "2d", 0, 0.5, 0.5], ["F", "4i", 0.2403, 0, 0.5755], ["F", "8j", 0.0922, 0.3328, 0.7593]], "relaxed_in": "r²SCAN+U (U = 2.3 eV on Co)", "starting_structure": "a guess, made by putting other elements into another crystal's structure, with its cell estimated from like compounds, by learned potentials and a fit to DFT's volumes"}, "ground_state": {"method": "r²SCAN+U", "program": "dft", "energy_above_hull_meV_per_atom": 0, "magnetic_order": "antiferromagnetic"}, "notes_on_the_results": {"notes": ["Electrons: 54 mₑ at 2° from a, 170 along b and 1200 at 2° from the normal to the ab plane, with a harmonic mean of 120. Their density-of-states mass, with all bands and valleys, is 27.5 mₑ. At the edge's own wavevector, the next band of its spin lies 0.48 eV higher. Among the states within 0.1 eV of the edge, that vertical distance falls to about 0.41 eV.", "The gap of these bands, 2.21 eV, is well under HSE06's, 3.82, but HSE06 can overstate the gaps of such compounds, so either may be the nearer.", "The magnetic cell is twice as large as the crystal's primitive cell. That folds the bands, so the next band can be the same one, brought from another wavevector.", "The remaining notes are on the crystal's structure and ground state.", "The crystal's structure is within 0.1 Å of space group R-3m.", "The crystal's relaxation began in space group R-3m with 8 atoms in the primitive cell, and didn't keep that symmetry."], "on_the_method": {"known_error": "We have no test on magnets or on bands as narrow as its electrons' and holes', whose masses depend strongly on the functional and the U, and whose real carriers often hop as small polarons."}}, "run_times": {"this_property": ["r²SCAN+U single point with band energies, 4 runs (16 atoms, 192 k-points, spin-polarised): from 38 s (bands at 320 k-points) to 66 s (bands at 93 k-points) on 16 vCPUs, summing to 3.2 min.", "BoltzTraP2, band interpolation and Boltzmann transport (16 atoms, 16 bands, 145 irreducible k-points): 7 s on 4 vCPUs (Intel Xeon).", "Together these used 52 vCPU-minutes."]}}